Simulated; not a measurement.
{"formula": "CdTe", "space_group": "F-43m", "property": "point defect", "of": {"defect": "O on Te's site"}, "method": {"name": "r²SCAN+rVV10 supercell at one k-point, searched from several starting structures in PBEsol, corrected for its size, and set against HSE06's band edges, with the energies of the states that are stable or nearly so from a larger supercell of 128 atoms", "program": "VASP 6.6.1, with our DFT code for the band edges and the permittivity, and pydefect 0.10.1 for the correction", "known_error": "This sort of defect wasn't checked systematically, but donors' levels deeper than 0.1 eV were 0.4 eV from measured ones on average, and anion vacancies' 0.6 eV; formation energies were 0.5 eV off for Schottky and Frenkel pairs, nearly all in halides, and a like calculation of neutral oxygen vacancies was 0.8 eV off; those tests had no larger supercell."}, "notes": ["Charges from +2 to −2 were calculated, in a supercell of 54 atoms whose images lie 13.8 Å apart. There, at one mean-value k-point, away from Γ, VASP relaxed 15 defect structures with PBEsol, and then, with r²SCAN+rVV10, the best at each charge that the defect held. A relaxation stops, often at its first step in the second functional, once it is predicted to gain under 4 meV more in the first or 8 meV in the second, and that gain is counted. One that runs out of steps may have up to 50 meV left. The size correction (after Kumagai and Oba) uses a static permittivity of 10.5.", "O₂ is taken as no richer than at 1000 K and 1 bar, and all else is at 0 K.", "An electron that might trap itself beside it wasn't sought. Only the nearest neighbours are listed, so longer bonds may be left out.", "The remaining notes are on the crystal's structure and ground state.", "Without spin–orbit coupling, a narrow gap in r²SCAN+rVV10 of a compound of Sb, Te, Hg or Tl can be too wide as well as too narrow.", "With spin–orbit coupling a gap in r²SCAN+rVV10 is usually too narrow, so it needn't be nearer the real one than the gap without."], "caution": "Some of these results are doubtful; see the notes after them.", "structure": {"cell": {"a": 6.52}, "sites": [["Cd", "4a", 0, 0, 0], ["Te", "4c", 0.25, 0.25, 0.25]], "relaxed_in": "r²SCAN+rVV10", "starting_structure": "a measured one from the Crystallography Open Database"}, "values": {"host_band_gap_eV": 1.57, "stable_charges": [0], "transition_levels": [], "formation_energy_with_fermi_level_at_valence_band_top_eV": {"0": 1.2, "-1": 2.81, "-2": 4.82}, "formation_energy_with_fermi_level_in_mid_gap_eV": 1.2, "growth_for_these_energies": {"favours_the_defect": "most", "chemical_potentials_from_elements_at_0_K_eV": {"O": -1.85, "Te": -0.26}, "in_equilibrium_with": ["solid CdO from the Materials Project"]}}, "ground_state": {"method": "r²SCAN+rVV10", "program": "our DFT code", "energy_above_hull_meV_per_atom": 0, "magnetic_order": "none"}, "notes_on_the_results": {"notes": ["Aligned by the mean electrostatic potential, HSE06's valence-band top lies 0.22 eV below r²SCAN+rVV10's, and its conduction-band bottom 0.18 eV above r²SCAN+rVV10's, whose gap is 1.17 eV with the supercell's settings. These values leave out spin–orbit coupling, which narrows the ground state's gap by 0.26 eV. Unless it is said below, a deep level stays put while those edges move, so its depth changes by that edge's shift.", "With r²SCAN+rVV10, VASP also relaxed the states that are stable or nearly so in a larger supercell, of 128 atoms whose images lie 18.4 Å apart, and corrected them likewise. That changed their energies by −0.19 eV at 0 and −0.11 eV at −1. The results include those changes, while the structures and any other state's energy are the first cell's. Counting from the valence-band top, the first cell alone gave (0/−1) at 1.53 eV. A still larger cell might move the formation energy by up to as much again, either way.", "The defect is neutral at every Fermi level, with no level in the gap. No negative state was found to be stable in the gap (though the crossing (0/−1) lies only 0.04 eV inside the conduction band).", "At a charge of 0, it has 4 Cd at 2.32 Å, where Te had 4 Cd at 2.82 Å.", "With the Fermi level at the valence-band top, the formation energy is 2.40 eV at a charge of +2 and 3.15 eV at +1. By these runs those charges are never stable, and in a larger cell the defect may not keep them."]}, "run_times": {"this_property": ["Our DFT code, r²SCAN single point, 2 runs (2 atoms): 2 s (5×5×5 k-mesh) and 3 s (8×8×8 k-mesh) on 4 vCPUs (Intel Xeon 6975P-C).", "Our DFT code, r²SCAN single point with band energies, 3 runs (2 atoms): from 3 s (7×7×7 k-mesh, bands at 4 k-points) to 5 s (5×5×5 k-mesh, bands at 2 k-points) on 4 vCPUs, summing to 12 s.", "Our DFT code, HSE06 single point (2 atoms, 6×6×6 k-mesh): 4 s on 16 vCPUs (AMD EPYC).", "Our DFT code, r²SCAN DFPT Γ-point phonons, permittivity and Born charges with their ground state (2 atoms, 7×7×7 k-mesh, 10×10×10 k-mesh for the density and further k-points of its own for the field's response): 36 s on 4 vCPUs (AMD EPYC).", "pydefect, finite-size charge corrections, 20 runs: 2 s each on 4 vCPUs, summing to 40 s.", "Its runs, timed or not, include those on the perfect crystal, and any on an element, but not those behind its hull of competing phases."]}}